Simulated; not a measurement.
{"formula": "C", "space_group": "Fd-3m", "property": "relaxed structure and ground state", "method": {"name": "LDA", "program": "dft", "in_general": "The crystal is relaxed with density functional theory in a plane-wave PAW code, using LDA, the local density approximation, with spin. DFT starts from a learned potential's guess (PET-MAD or PET-OMat) where that lies near the starting structure, and from the starting structure too where the guess goes far. A few collinear magnetic orders are tried wherever a moment survives, and the relaxation keeps the starting symmetry unless such an order lowers it. All this is at 0 K, for perfectly ordered crystals, without zero-point energy, spin–orbit coupling, a Hubbard U or long-range dispersion forces."}, "values": {"volume_Å3_per_atom": 5.51, "density_g_per_cm3": 3.62, "formation_energy_eV_per_atom": -0.01, "band_gap_eV": 4.18, "least_direct_gap_eV": 5.63, "magnetic_order": "none"}, "structure": {"origin_choice": 2, "cell": {"a": 3.532}, "sites": [["C", "8a", 0.125, 0.125, 0.125]], "relaxed_in": "LDA", "starting_structure": "a measured one from the Crystallography Open Database", "before_relaxation": {"space_group": "Fd-3m", "origin_choice": 2, "cell": {"a": 3.567}, "sites": [["C", "8a", 0.125, 0.125, 0.125]]}}, "measured": ["Measured at 293 K: a = 3.567 Å (Houben et al., Journal of Applied Crystallography, 2023; COD 2300702). The relaxed volume is 2.9% smaller."], "notes_on_the_results": {"notes": ["Relaxed C: space group Fd-3m, 2 atoms in the primitive cell, 5.51 Å³ per atom, 3.62 g/cm³", "Neighbours: C has 4 C at 1.53 Å.", "Formation energy: −0.010 eV per atom, from graphite (space group P6_3/mmc).", "Magnetism: no moments survive from a start with parallel spins.", "Band gap (LDA): 4.18 eV, indirect, from Γ to a point near k = (0.73, 0, 0). The least direct gap is 5.63 eV, at Γ. Here k is in the reciprocal axes of the conventional cell."]}, "run_times": {"this_calculation": ["LDA single point, 2 runs (2 atoms): 1 s (9×9×9 k-mesh, spin-polarised) and 1 s (15×15×15 k-mesh) on 4 vCPUs (Intel Xeon).", "LDA relaxation (2 atoms, 9×9×9 k-mesh, 5 steps): 1 s on 4 vCPUs (Intel Xeon).", "LDA single point with band energies, 2 runs (2 atoms, 9×9×9 k-mesh): 1 s (bands at 8 k-points) and 1 s (bands at 178 k-points) on 4 vCPUs (Intel Xeon).", "Together these used 16 vCPU-seconds."]}}